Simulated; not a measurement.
{"property": "formation energy and charge levels of a defect in a 2D semiconductor or insulator", "host": "monolayer WSe₂ (2H)", "formula": "WSe2", "defect": "Si on a site of W beside O on a site of Se", "symbol": "Si_W–O_Se", "series": ["Atoms on a site of W, beside O on a site of Se, in monolayer WSe₂, with what is put in changing", "Monolayers with Si on the site of a cation beside O on the site of an anion, with the host changing"], "method": "Plane-wave PAW DFT in our DFT code, on a free-standing monolayer that repeats only in its plane, with no symmetry and no vibrations. r²SCAN+rVV10 made 84 rough relaxations in a cell of 48 sites at one k-point, from different sites, remade bonds, random moves and net spins, and from the lowest neutral shapes among 120 relaxations in a learned potential. The search had no starts from the learned potential PET-MAD. In 3,051 other cases its starts gave a neutral form over 0.1 eV (4% of a typical gap) below the other first starts' in 1.0%, and such a form of another defect in 2.4%. That test covered only neutral states. r²SCAN+rVV10 relaxed the lowest few at each charge in the main cell of 108 sites at Γ, and HSE06, which has no dispersion here, relaxed the lowest few of those, and each charge's shape at the next. r²SCAN+rVV10 also tried HSE06's lowest. rev-vdW-DF2 relaxed only r²SCAN+rVV10's lowest, or failing that HSE06's. Each of these three functionals has its own lattice, which is held. Forces were brought under 0.025 eV/Å. The charges from −2 to +2 were tried. The screened hybrid is a single point on HSE06's structure. It is r²SCAN with a share of exact exchange that follows the sheet's calculated screening, from 6% at short range to 100% at long range. Spin–orbit coupling is only in the values that name it, which are single points with any moment along the normal. Each listed charge's lowest state in the main cell was tested by our DFT code's search for lower electronic states. A charged cell is corrected to a lone defect by our own form of the dielectric-slab correction (after Komsa and others, Phys. Rev. X 4, 031044), with r²SCAN+rVV10's static polarisabilities and the far atoms' potentials.", "lab_check_and_known_error": "This kind missed its lab check for levels, sites and ionisation energies, and passed it for the type of doping. The levels were measured by tunnelling in Mo and W dichalcogenides on substrates, while these sheets are free, and are themselves uncertain by 0.1 to 0.35 eV. With spin–orbit shifts added, HSE06's one-electron levels missed 21 measured depths by 0.30 eV on average (14% of the gap, against a mark of 10%), mostly by being shallower, and ordered 87% of clearly different pairs rightly. Its charge transition levels missed 12 by 0.29 eV (15%), the screened hybrid's by 0.27 (14%), and both ordered only 55% rightly. HSE06 had the measured type of doping in 24 of 26 cases, and the site, shape or spin in 10 of 14, some of them measured on thicker crystals, and two hosts' ionisation energies missed by 3% on average. Before doubtful measurements were set aside those were 25 of 29, 10 of 15 and, for three hosts, 6%. No formation energy was checked against a measurement. In r²SCAN+rVV10, and mostly in Mo and W dichalcogenides, a cell about twice as large moved formation energies and levels by 0.02 eV on average (under 1% of the mean energy or gap), though a shallow carrier's can move by 0.2. In that functional VASP repeated 49 formation energies to 0.02 eV on average (0.7% of their mean size), and 99 levels to under 0.01 eV (0.3% of the gap). In 59 cases from across this kind, a search with three times the starts found an HSE06 state that was over 0.1 eV lower (4% of a typical gap) at 10 of 195 charges, by up to 0.85 eV, though at none in a Mo or W dichalcogenide.", "definitions": "A defect counts as named while its guests stay near their sites and no other atom leaves its own by most of a bond. Other defects of the same atoms, such as swaps, weren't searched in full. Charge transition levels are thermodynamic, between the lowest shapes and spins found at each charge, and include the weakly screened energy of charging a sheet in vacuum. Of the band gaps, only the screened hybrid's and G₀W₀'s have that energy too, so a level just beyond another method's edge (a negative depth) can be inside a free sheet's gap. The screened hybrid's depths can be a few tenths of an eV too large, as its gap is mostly wider than G₀W₀'s and lacks spin–orbit coupling. A substrate or a dielectric would narrow the gap, and make donors and acceptors shallower. A carrier spreads over the cell if its mean weight on the outer half of the atoms is over 60% of that on all. A charge that is only such a carrier isn't counted, and a method that doesn't hold a charge has no value for its levels. A defect that is positive at mid-gap acts as a donor, and one that is negative as an acceptor, while a neutral one may still be a deep trap. There two charges are given where a level lies within 0.1 eV, and a neutral defect's spread carrier counts as given up. The screening length is 2π times the in-plane polarisability. One-electron levels are Kohn–Sham eigenvalues above that method's valence band, aligned by the far atoms with no charge correction. They're among the ten bands on either side of the last filled one, less those that spread over the cell. Without spin or spin–orbit coupling each holds two electrons. HSE06's solid reservoirs have r²SCAN+rVV10's cells, which are scaled to its own minimum unless they hold layers, chains or molecules. In a limit that is rich in one of the host's elements, the monolayer sets the other's, and no further compound is considered. A method in which the monolayer is unstable against its elements has no such limits. Heights count from the bent sheet, and nearest atoms are in Å from the defect's middle, with z along the normal. Moments are Hirshfeld's. A small v is a vacancy.", "notes": ["Si_W–O_Se(0) has another spin within 0.05 eV in HSE06, so its spin is undecided.", "In HSE06 the level to the charge +2 lies well inside the valence band, and isn't listed.", "In HSE06 the charge +1 is stable over less than 0.15 eV, which is within the method's error.", "In HSE06 the charge -2 is stable over less than 0.15 eV, which is within the method's error."], "host_values": {"lattice_constants_Å": {"HSE06": [3.287], "r²SCAN+rVV10": [3.299], "rev-vdW-DF2": [3.304]}, "bonds_in_HSE06_Å": {"W–Se": [2.52]}, "band_gap_eV": {"HSE06": 2.08, "screened hybrid": 2.58, "r²SCAN+rVV10": 1.7, "rev-vdW-DF2": 1.6, "r²SCAN+rVV10 with spin–orbit coupling": 1.41, "G₀W₀ from r²SCAN, on HSE06's structure": 2.35}, "valence_band_from_the_vacuum_eV": {"HSE06": -5.47, "screened hybrid": -5.77, "r²SCAN+rVV10": -5.34, "rev-vdW-DF2": -5.31, "r²SCAN+rVV10 with spin–orbit coupling": -5.09}, "static_screening_length_in_r²SCAN+rVV10_Å": 44.1, "formation_energy_eV_per_formula_unit": {"HSE06": -1.94, "r²SCAN+rVV10": -1.62, "rev-vdW-DF2": -1.48}}, "formation_energy_when_neutral_eV": {"from diamond-structure Si, O₂ gas, bcc W and solid Se (P3_121)": {"HSE06": 2.0, "r²SCAN+rVV10": 1.41, "rev-vdW-DF2": 1.35}, "on the two limits": "They are lower bounds, since a guest's own compounds with the host's elements may form first, which can raise them by several eV.", "W-rich, with Si from diamond-structure Si and O from O₂ gas": {"HSE06": 1.03, "r²SCAN+rVV10": 0.6, "rev-vdW-DF2": 0.61}, "Se-rich, with Si from diamond-structure Si and O from O₂ gas": {"HSE06": 0.06, "r²SCAN+rVV10": -0.22, "rev-vdW-DF2": -0.13}}, "energy_to_part_it_into_its_two_neutral_defects_eV": {"HSE06": 0.4, "r²SCAN+rVV10": 0.31, "rev-vdW-DF2": 0.27}, "charge_with_the_Fermi_level_at_mid_gap": {"HSE06": "0 or -1", "screened hybrid": "0 or -1", "r²SCAN+rVV10": "0 or -1", "rev-vdW-DF2": "0 or -1"}, "charges_stable_within_the_gap": {"HSE06": [1, 0, -1, -2], "screened hybrid": [1, 0, -1, -2]}, "charge_transition_levels": [{"transition": "(+1/0)", "from_the_vacuum_eV": {"HSE06": -5.42, "screened hybrid": -5.42, "r²SCAN+rVV10": -5.39, "rev-vdW-DF2": -5.35, "r²SCAN+rVV10 with spin–orbit coupling": -5.31}, "above_the_valence_band_eV": {"HSE06": 0.06, "screened hybrid": 0.35, "r²SCAN+rVV10": -0.05, "rev-vdW-DF2": -0.04, "r²SCAN+rVV10 with spin–orbit coupling": -0.22}, "below_the_conduction_band_eV": {"HSE06": 2.02, "screened hybrid": 2.23, "r²SCAN+rVV10": 1.75, "rev-vdW-DF2": 1.63, "r²SCAN+rVV10 with spin–orbit coupling": 1.63}}, {"transition": "(0/-1)", "from_the_vacuum_eV": {"HSE06": -4.47, "screened hybrid": -4.47, "r²SCAN+rVV10": -4.48, "rev-vdW-DF2": -4.57, "r²SCAN+rVV10 with spin–orbit coupling": -4.45}, "above_the_valence_band_eV": {"HSE06": 1.01, "screened hybrid": 1.3, "r²SCAN+rVV10": 0.86, "rev-vdW-DF2": 0.74, "r²SCAN+rVV10 with spin–orbit coupling": 0.64}, "below_the_conduction_band_eV": {"HSE06": 1.07, "screened hybrid": 1.28, "r²SCAN+rVV10": 0.84, "rev-vdW-DF2": 0.85, "r²SCAN+rVV10 with spin–orbit coupling": 0.77}}, {"transition": "(-1/-2)", "from_the_vacuum_eV": {"HSE06": -3.45, "screened hybrid": -3.46, "r²SCAN+rVV10": -3.48, "rev-vdW-DF2": -3.56, "r²SCAN+rVV10 with spin–orbit coupling": -3.46}, "above_the_valence_band_eV": {"HSE06": 2.03, "screened hybrid": 2.31, "r²SCAN+rVV10": 1.86, "rev-vdW-DF2": 1.75, "r²SCAN+rVV10 with spin–orbit coupling": 1.63}, "below_the_conduction_band_eV": {"HSE06": 0.05, "screened hybrid": 0.27, "r²SCAN+rVV10": -0.16, "rev-vdW-DF2": -0.15, "r²SCAN+rVV10 with spin–orbit coupling": -0.21}}], "agreement_of_the_methods": "HSE06, r²SCAN+rVV10 and rev-vdW-DF2 agree on the sign of the formation energy from the elements, and span 0.65 eV, or 32% of the largest. HSE06, screened hybrid, r²SCAN+rVV10 and rev-vdW-DF2 agree on its charge at mid-gap, though a level lies close to there. From the vacuum, the 4 functionals' (+1/0) levels span 0.07 eV, or 3% of HSE06's gap. From the vacuum, the 4 functionals' (0/-1) levels span 0.10 eV, or 5% of HSE06's gap. From the vacuum, the 4 functionals' (-1/-2) levels span 0.11 eV, or 5% of HSE06's gap.", "states": [{"charge": 1, "method": "HSE06", "net_spin_μB": 1, "structure": "One Si lies 0.36 Å along the normal and 0.64 Å sideways from a site of W, with 1 O at 1.79 Å, 4 Se at 2.37 (×2), 2.40 and 2.52 Å and 3 W at 2.69, 2.85 and 3.16 Å. From it, that site's other neighbours are 1 Se at 3.51 Å. One O lies 0.92 Å inwards and 0.11 Å sideways from a site of Se, with 1 Si at 1.79 Å and 2 W at 2.03 and 2.17 Å. The two sites are 2.52 Å apart. The sheet bends by 0.2 Å across the cell. The Si and the O are 1.79 Å apart.", "largest_moments_μB": ["W 0.40", "W 0.34", "Se 0.05"], "Bader_charges_e": ["Si +1.98", "O -1.38"], "one_electron_levels_in_the_gap_eV": {"HSE06": ["0.69: up, empty, 61% on W, 34% on Se", "1.81: up, empty, 78% on W, 21% on Se", "2.05: up, empty, 58% on W, 39% on Se", "0.70: down, empty, 61% on W, 35% on Se", "0.84: down, empty, 63% on W, 32% on Se", "1.90: down, empty, 74% on W, 24% on Se"], "r²SCAN+rVV10 with spin–orbit coupling": ["0.21 (×2): empty", "0.33: empty", "1.21: empty"]}, "charge_correction_eV": 0.71, "nearest_atoms": ["Si 0.24 -0.67 -0.45", "O -0.24 0.67 0.64", "W -1.74 1.78 -0.18", "Se 1.15 -1.92 1.35", "W 1.42 1.74 -0.27", "Se -1.72 -1.98 -1.33", "Se -0.22 0.95 -2.11", "Se 1.48 -2.14 -1.88", "Se -2.01 -2.15 1.82", "W 3.06 -1.03 -0.19", "Se -3.33 0.82 1.64", "Se -1.78 3.58 1.57", "Se 2.97 0.81 1.50", "Se 1.40 3.54 1.51", "W 1.44 -3.99 -0.08", "W -3.58 -1.20 0.17", "W -1.93 -4.03 0.12", "Se 3.14 0.84 -1.86"], "next_states_found": [{"higher_by_eV": {"HSE06": 0.18}, "net_spin_μB": 3, "structure": "One Si lies 0.29 Å along the normal from a site of W, with 1 O at 1.71 Å and 4 Se at 2.37 (×2) and 2.48 (×2) Å. From it, that site's other neighbours are 1 Se at 3.18 Å. One O lies 0.93 Å inwards and 0.27 Å sideways from a site of Se, with 1 Si at 1.71 Å and 2 W at 2.15 Å. The two sites are 2.52 Å apart. The Si and the O are 1.71 Å apart."}, {"higher_by_eV": {"HSE06": 0.19}, "net_spin_μB": 1, "structure": "One Si lies 0.29 Å along the normal from a site of W, with 1 O at 1.71 Å and 4 Se at 2.37 (×2), 2.47 and 2.49 Å. From it, that site's other neighbours are 1 Se at 3.17 Å. One O lies 0.92 Å inwards and 0.26 Å sideways from a site of Se, with 1 Si at 1.71 Å and 2 W at 2.16 Å. The two sites are 2.52 Å apart. The Si and the O are 1.71 Å apart. Its moments are opposed (a broken-symmetry state), so this isn't a true gap between multiplets."}]}, {"charge": 0, "method": "HSE06", "net_spin_μB": 2, "structure": "One Si lies 0.33 Å along the normal and 0.61 Å sideways from a site of W, with 1 O at 1.76 Å, 4 Se at 2.37 (×2), 2.41 and 2.48 Å and 3 W at 2.71, 2.89 and 3.16 Å. From it, that site's other neighbours are 1 Se at 3.47 Å. One O lies 0.91 Å inwards and 0.14 Å sideways from a site of Se, with 1 Si at 1.76 Å and 2 W at 2.07 and 2.16 Å. The two sites are 2.52 Å apart. The sheet bends by 0.2 Å across the cell. The Si and the O are 1.76 Å apart.", "largest_moments_μB": ["W 0.50", "W 0.43", "W 0.32", "W 0.24", "Se 0.12"], "Bader_charges_e": ["Si +2.05", "O -1.40"], "one_electron_levels_in_the_gap_eV": {"HSE06": ["0.17: up, filled, 62% on W, 35% on Se", "1.80: up, empty, 76% on W, 23% on Se", "0.97: down, empty, 65% on W, 31% on Se", "1.18: down, empty, 59% on W, 36% on Se"], "r²SCAN+rVV10 with spin–orbit coupling": ["0.39: empty", "0.58: empty", "1.23: empty"]}, "nearest_atoms": ["Si 0.22 -0.67 -0.41", "O -0.22 0.67 0.65", "W -1.76 1.78 -0.18", "Se 1.19 -1.90 1.36", "W 1.41 1.76 -0.25", "Se -1.71 -1.93 -1.33", "Se -0.22 0.94 -2.10", "Se 1.49 -2.11 -1.86", "Se -2.01 -2.11 1.82", "W 3.08 -1.01 -0.18", "Se -3.36 0.85 1.63", "Se -1.79 3.59 1.57", "Se 1.39 3.56 1.52", "Se 2.97 0.84 1.51", "W 1.47 -3.97 -0.07", "W -3.58 -1.12 0.13", "W -1.95 -3.98 0.13", "Se 3.12 0.87 -1.85"], "next_states_found": [{"higher_by_eV": {"HSE06": 0.02}, "net_spin_μB": 0, "structure": "One Si lies 0.33 Å along the normal and 0.61 Å sideways from a site of W, with 1 O at 1.76 Å, 4 Se at 2.37 (×2), 2.41 and 2.49 Å and 3 W at 2.71, 2.89 and 3.16 Å. From it, that site's other neighbours are 1 Se at 3.46 Å. One O lies 0.91 Å inwards and 0.14 Å sideways from a site of Se, with 1 Si at 1.76 Å and 2 W at 2.07 and 2.15 Å. The two sites are 2.52 Å apart. The sheet bends by 0.2 Å across the cell. The Si and the O are 1.76 Å apart. Its moments are opposed (a broken-symmetry state), so this isn't a true gap between multiplets."}]}, {"charge": -1, "method": "HSE06", "net_spin_μB": 1, "structure": "One Si lies 0.31 Å along the normal and 0.60 Å sideways from a site of W, with 1 O at 1.77 Å, 4 Se at 2.35, 2.38, 2.41 and 2.46 Å and 3 W at 2.72, 2.92 and 3.14 Å. From it, that site's other neighbours are 1 Se at 3.40 Å. One O lies 0.90 Å inwards and 0.10 Å sideways from a site of Se, with 1 Si at 1.77 Å and 2 W at 2.07 and 2.14 Å. The two sites are 2.52 Å apart. The sheet bends by 0.2 Å across the cell. The Si and the O are 1.76 Å apart.", "largest_moments_μB": ["W 0.55", "Se 0.12", "W 0.12"], "Bader_charges_e": ["Si +2.05", "O -1.40"], "one_electron_levels_in_the_gap_eV": {"HSE06": ["0.30: up, filled, 60% on W, 37% on Se", "0.36: up, filled, 63% on W, 33% on Se", "0.38: down, filled, 64% on W, 33% on Se", "1.29: down, empty, 58% on W, 38% on Se"], "r²SCAN+rVV10 with spin–orbit coupling": ["0.12: filled", "0.23 (×2): filled", "0.69: empty"]}, "charge_correction_eV": 0.77, "nearest_atoms": ["Si 0.20 -0.68 -0.40", "O -0.20 0.68 0.65", "W -1.74 1.78 -0.18", "Se 1.17 -1.92 1.34", "W 1.41 1.75 -0.25", "Se -1.67 -1.98 -1.34", "Se -0.21 0.94 -2.09", "Se 1.48 -2.13 -1.85", "Se -1.96 -2.11 1.79", "W 3.08 -1.05 -0.17", "Se -3.34 0.82 1.62", "Se 2.98 0.80 1.51", "Se 1.41 3.55 1.52", "Se -1.78 3.58 1.57", "W 1.41 -4.00 -0.07", "W -3.54 -1.16 0.12", "W -1.86 -4.02 0.09", "Se 3.13 0.83 -1.84"]}, {"charge": -2, "method": "HSE06", "net_spin_μB": 0, "structure": "One Si lies 0.27 Å along the normal and 0.55 Å sideways from a site of W, with 1 O at 1.75 Å, 4 Se at 2.35, 2.39, 2.41 and 2.44 Å and 3 W at 2.74, 2.97 and 3.13 Å. From it, that site's other neighbours are 1 Se at 3.31 Å. One O lies 0.89 Å inwards and 0.13 Å sideways from a site of Se, with 1 Si at 1.75 Å and 2 W at 2.09 and 2.13 Å. The two sites are 2.52 Å apart. The sheet bends by 0.1 Å across the cell. The Si and the O are 1.75 Å apart.", "Bader_charges_e": ["Si +2.10", "O -1.41"], "one_electron_levels_in_the_gap_eV": {"HSE06": ["0.13 (×2): filled, 48% on Se, 47% on W", "0.52: filled, 65% on W, 32% on Se", "0.74: filled, 53% on W, 43% on Se"], "r²SCAN+rVV10 with spin–orbit coupling": ["0.34 (×2): filled", "0.55 (×2): filled"]}, "charge_correction_eV": 3.02, "nearest_atoms": ["Si 0.18 -0.69 -0.35", "O -0.18 0.69 0.67", "W -1.77 1.76 -0.17", "W 1.41 1.76 -0.23", "Se 1.24 -1.92 1.36", "Se -1.64 -1.93 -1.33", "Se -0.20 0.93 -2.07", "Se 1.52 -2.11 -1.82", "Se -1.93 -2.07 1.79", "W 3.13 -1.04 -0.16", "Se -3.34 0.86 1.62", "Se 1.42 3.57 1.53", "Se 3.00 0.83 1.52", "Se -1.77 3.59 1.56", "W -3.53 -1.06 0.07", "W -1.86 -3.97 0.09", "W 1.48 -3.98 -0.06", "Se 3.14 0.85 -1.82"], "next_states_found": [{"higher_by_eV": {"HSE06": 0.02}, "net_spin_μB": 0, "structure": "One Si lies 0.20 Å sideways from a site of W, with 1 O at 1.75 Å, 5 Se at 2.48 (×4) and 2.58 Å and 2 W at 3.07 Å. One O lies 0.82 Å inwards and 0.16 Å sideways from a site of Se, with 1 Si at 1.75 Å and 2 W at 2.13 Å. The two sites are 2.52 Å apart. The Si and the O are 1.74 Å apart."}]}], "lowest_neutral_shapes_of_the_search": [{"method": "r²SCAN+rVV10, roughly, in the small cell", "above_the_lowest_eV": 0.0, "net_spin_μB": 0, "structure": "One Si lies 0.32 Å along the normal and 0.67 Å sideways from a site of W, with 1 O at 1.82 Å, 4 Se at 2.36, 2.38, 2.41 and 2.53 Å and 3 W at 2.69, 2.85 and 3.15 Å. From it, that site's other neighbours are 1 Se at 3.50 Å. One O lies 0.88 Å inwards and 0.05 Å sideways from a site of Se, with 1 Si at 1.82 Å and 2 W at 2.04 and 2.15 Å. The two sites are 2.52 Å apart. The Si and the O are 1.82 Å apart."}, {"method": "r²SCAN+rVV10, roughly, in the small cell", "above_the_lowest_eV": 0.01, "net_spin_μB": 2, "structure": "One Si lies 0.29 Å along the normal and 0.65 Å sideways from a site of W, with 1 O at 1.74 Å, 4 Se at 2.41, 2.43 and 2.49 (×2) Å and 3 W at 2.69, 2.87 and 3.18 Å. From it, that site's other neighbours are 1 Se at 3.50 Å. One O lies 0.56 Å inwards from a site of Se, with 1 Si at 1.74 Å and 2 W at 2.15 and 2.17 Å. The two sites are 2.53 Å apart. The Si and the O are 1.73 Å apart."}], "run_times": ["r²SCAN+rVV10 single point in our DFT code (48 atoms): 18 s on 4 vCPUs (AMD EPYC).", "r²SCAN+rVV10 rough relaxations of the search, up to eight in turn, in our DFT code, 17 runs (48 atoms): 123 to 1,297 s each on 4 vCPUs (AMD EPYC 9755).", "relaxations with a learned potential, and not DFT (48 atoms): 5 s on one shared H100.", "r²SCAN+rVV10 single point in our DFT code, 7 runs (108 atoms): 47 to 201 s each on 16 vCPUs (AMD EPYC, AMD EPYC 9755, Intel Xeon 6975P-C).", "r²SCAN+rVV10 relaxation in our DFT code, 14 runs (108 atoms): 133 to 467 s each on 16 vCPUs (AMD EPYC 9755, Intel Xeon 6975P-C).", "HSE06 single point in our DFT code (108 atoms): 17 s on one H200.", "HSE06 relaxation in our DFT code, 11 runs (108 atoms): 18 to 37 s each on one H100.", "HSE06 search for a lower electronic state in our DFT code, 6 runs (108 atoms): 63 to 98 s each on one H100.", "r²SCAN+rVV10 search for a lower electronic state in our DFT code, 7 runs (108 atoms): 592 to 3,885 s each on 16 vCPUs (AMD EPYC 9755, Intel Xeon 6975P-C, Intel Xeon Platinum 8488C).", "screened hybrid single point in our DFT code (108 atoms): 36 s on one H200.", "screened hybrid single point with a search for a lower electronic state in our DFT code, 5 runs (108 atoms): 61 to 157 s each on one H100.", "rev-vdW-DF2 single point in our DFT code (108 atoms): 42 s on 16 vCPUs (AMD EPYC).", "rev-vdW-DF2 relaxation with a search for a lower electronic state in our DFT code, 5 runs (108 atoms): 149 to 515 s each on 16 vCPUs (AMD EPYC 9755, Intel Xeon 6975P-C).", "r²SCAN+rVV10 spin–orbit single point in our DFT code (108 atoms): 15 s on one H200.", "r²SCAN+rVV10 spin–orbit single point with a search for a lower electronic state in our DFT code, 5 runs (108 atoms): 24 to 116 s each on one H100."]}